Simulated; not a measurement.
{"material": "Fd-3m LiZn(111) on P-62m Pd₂Si(0001)", "family": "joints between two conductors", "design": {"substrate": "Pd2Si", "film": "LiZn", "fit": 1}, "method": "One abrupt interface between two stoichiometric slabs in vacuum, at 0 K, with the film strained to the substrate. Indices are on the axes of each space group's standard setting. Each crystal was relaxed beforehand in r²SCAN+rVV10 in VASP. The learned potential PET-MAD ranked its faces and endings, and with D3 chose the arrangement, and but for magnetic metals and some other magnets set the film's thinning and inner displacements and each slab's far face, which DFT holds as they are. r²SCAN+rVV10 in our DFT code (PAW, 480 eV, dipole correction) relaxed up to 6 Å on each side of the interface, and the same atoms of each slab alone, for up to three pairs of endings. The values are those of the pair with the highest work of separation less the cost of its two cuts, which is the potential's less what the bare slabs gain in DFT.", "check_against_measurements": {"summary": "The works were compared with published values for 30 pairs. The 6 pairs of solid elements, whose values rest on estimated surface energies, were 0.27 J/m² off (root mean square), but the 24 of a metal on a carbide, nitride or boride, mostly measured as liquid drops and then raised by 28% (the median by which the solid metals' calculated surface energies exceed their liquids' measured surface tensions), were 1.3 J/m² too high on average, and their differences hardly beat predicting none (1.15 against 1.26 J/m²). The work functions of 41 faces, nearly all of elements, were 0.31 eV off, and 0.11 eV too low on average. Works between other compounds, and the distance, are unchecked. About a fifth of the library was added after this comparison: most of its magnets, ordered alloys and semimetals, every crystal of over 24 atoms, and those with Pr, Nd or a noble gas.", "properties": {"work of separation": {"bar": "missed, with an error in a change of 1.18 J/m², against a bar of 0.45 and 1.44 for predicting no change", "least_change_taken_as_resolved": "1.45 J/m²"}, "contact potential": {"bar": "missed, with an error in a change of 0.41 eV, against a bar of 0.30 and 0.82 for predicting no change", "least_change_taken_as_resolved": "0.45 eV"}}}, "warnings": ["Nothing tests how far the two crystals would react in time, or whether this interface could be grown. Other faces, endings or oxygen contents can give very different values."], "substrate": {"formula": "Pd2Si", "space_group": "P-62m", "lattice_lengths_A": [6.466, 6.466, 3.492], "face": "(0001)", "cells_in_the_ending": 1, "outer_planes_before_relaxing": "Pd₃Si, Pd₃Si₂ at 1.7 Å", "on_the_relaxed_bare_face": "each element's outermost atom lies at a depth of 0.0 Å for Si and 0.1 Å for Pd", "bare_work_function_eV": 4.68}, "film": {"formula": "LiZn", "space_group": "Fd-3m", "lattice_lengths_A": [6.076, 6.076, 6.076], "face": "(111)", "cells_in_the_ending": 1, "outer_planes_before_relaxing": "Li, Zn at 0.9 Å, Zn at 1.8 Å, Li at 2.6 Å", "on_the_relaxed_bare_face": "each element's outermost atom lies at a depth of 0.0 Å for Li and 1.2 Å for Zn", "note": "The lattice lengths are the unstrained crystal's, and the bare levels the strained film's.", "bare_work_function_eV": 2.97}, "fit": "7 cells of LiZn(111) on 3 of Pd₂Si(0001), with [12-3] along [1-100], in 108.6 Å² and 220 atoms; the film is strained by −1.5% and −1.5% in the plane and +0.6% along its normal", "values": {"work_of_separation_J_per_m2": 2.22, "shortest_distance_across_A": 2.26, "contact_potential_eV": -1.7}, "standard_errors": {}, "definitions": {"work_of_separation_J_per_m2": "The energy to part the interface into two relaxed slabs, with the film still strained.", "shortest_distance_across_A": "The shortest distance between an atom of the substrate and one of the film.", "contact_potential_eV": "The film's work function less the substrate's, on the bare faces that join."}, "search": ["the learned potential PET-MAD, with D3's dispersion, relaxed 32 placings of 2 pairs of endings, and has a work of separation of 2.52 J/m² for this one", "Pd₂Si ends, before relaxing and in one cell of its face, in Pd₃Si, Pd₃Si₂ at 1.7 Å", "LiZn ends, before relaxing and in one cell of its face, in Li, Zn at 0.9 Å, Zn at 1.8 Å, Li at 2.6 Å"], "other_endings": ["in the same DFT with Pd₂Si ending in Pd₃Si₂, Pd₃Si at 1.7 Å, which ranks 0.14 J/m² behind: contact potential −1.55 eV and work of separation 2.09 J/m², with a bare work function of 4.53 eV for Pd₂Si and Li–Pd nearest across (its joined cell's furthest atom, of Li, moved 2.47 Å; less sure, for a rearranged joined cell)"], "bonding": "shortest distance across 2.26 Å (Li–Si, the film's atom first); contacts within 1.17 times their covalent radii and 0.7 Å of both atoms' shortest: Li–Si 6.4 per nm² at 2.26–2.70 Å, Li–Pd 30.4 per nm² at 2.39–3.05 Å, Zn–Si 0.9 per nm² at 2.40 Å, Zn–Pd 16.6 per nm² at 2.52–3.02 Å", "structure": {"cell_A": [[0.0, 11.199, 0.0], [-9.698, -5.599, 0.0], [0.0, 0.0, 40.32]], "symbols": "Pd Pd Pd Si Si Pd Pd Pd Si Pd Pd Pd Si Si Pd Pd Pd Si Pd Pd Pd Si Si Pd Pd Pd Si Pd Pd Pd Si Si Pd Pd Pd Si Pd Pd Pd Si Si Pd Pd Pd Si Pd Pd Pd Si Si Pd Pd Pd Si Pd Pd Pd Si Si Pd Pd Pd Si Pd Pd Pd Si Si Pd Pd Pd Si Pd Pd Pd Si Si Pd Pd Pd Si Pd Pd Pd Si Si Pd Pd Pd Si Pd Pd Pd Si Si Pd Pd Pd Si Pd Pd Pd Si Si Pd Pd Pd Si Li Zn Zn Li Li Zn Zn Li Li Zn Zn Li Li Zn Zn Li Li Zn Zn Li Li Zn Zn Li Li Zn Zn Li Li Zn Zn Li Li Zn Zn Li Li Zn Zn Li Li Zn Zn Li Li Zn Zn Li Li Zn Zn Li Li Zn Zn Li Li Zn Zn Li Li Zn Zn Li Li Zn Zn Li Li Zn Zn Li Li Zn Zn Li Li Zn Zn Li Li Zn Zn Li Li Zn Zn Li Li Zn Zn Li Li Zn Zn Li Li Zn Zn Li Li Zn Zn Li Li Zn Zn Li Li Zn Zn Li", "substrate_atoms": 108, "positions_from_the_learned_potential_A": [[-2.34, 4.06, 6.83], [-1.78, -0.0, 6.83], [-5.58, 1.54, 6.83], [-6.47, 3.73, 7.13], [-3.23, 1.87, 7.1], [-7.73, 2.17, 8.56], [-3.95, 0.01, 8.56], [-4.48, 3.42, 8.56], [-6.47, -0.0, 8.45], [-2.38, 4.12, 10.28], [-1.71, -0.0, 10.28], [-5.61, 1.48, 10.28], [-6.46, 3.73, 10.35], [-3.23, 1.87, 10.35], [-7.74, 2.2, 12.02], [-3.92, -0.0, 12.02], [-4.5, 3.4, 12.02], [-6.47, 0.0, 12.02], [-2.38, 4.12, 13.76], [-1.71, -0.0, 13.76], [-5.61, 1.48, 13.76], [-6.47, 3.73, 13.76], [-3.23, 1.87, 13.76], [-7.65, 2.28, 15.5], [-3.9, -0.1, 15.49], [-4.42, 3.32, 15.51], [-6.46, 0.0, 15.49], [-2.24, 4.16, 17.19], [-1.74, -0.17, 17.27], [-5.43, 1.33, 17.25], [-6.34, 3.56, 17.25], [-3.05, 1.81, 17.26], [-6.7, 2.47, 19.4], [-4.15, -1.01, 19.35], [-4.13, 3.34, 18.82], [-6.45, -0.02, 18.96], [-5.58, -1.54, 6.83], [-5.01, 5.6, 6.83], [-8.81, -4.06, 6.83], [-0.0, 3.73, 7.13], [-6.47, -3.73, 7.1], [-1.27, 2.17, 8.56], [-7.18, 5.61, 8.56], [-7.72, -2.18, 8.56], [-0.0, 11.2, 8.45], [-5.61, -1.48, 10.28], [-4.94, 5.6, 10.28], [-8.85, -4.12, 10.28], [-9.7, -1.86, 10.35], [-6.47, -3.73, 10.35], [-1.27, 2.2, 12.02], [-7.15, 5.6, 12.02], [-7.74, -2.2, 12.02], [0.0, 0.0, 12.02], [-5.61, -1.48, 13.76], [-4.95, 5.6, 13.76], [-8.84, -4.12, 13.76], [-0.0, 3.73, 13.76], [-6.47, -3.73, 13.76], [-1.32, 2.17, 15.5], [-7.16, 5.67, 15.5], [-7.84, -2.18, 15.49], [-9.7, -5.6, 15.52], [-5.82, -1.57, 17.24], [-4.99, 5.45, 17.2], [-8.99, -4.01, 17.29], [-9.62, -1.67, 17.19], [-6.61, 7.34, 17.27], [-1.87, 1.43, 19.49], [-7.53, 6.51, 19.5], [-8.48, -1.52, 19.33], [-0.02, 11.17, 18.93], [-8.81, 4.06, 6.83], [-8.25, -0.0, 6.83], [-2.35, 7.14, 6.83], [-3.23, -1.87, 7.13], [-0.0, 7.47, 7.1], [-4.5, 7.77, 8.56], [-0.72, 5.61, 8.56], [-1.25, 9.02, 8.56], [-3.23, 5.6, 8.45], [-8.84, 4.12, 10.28], [-8.17, -0.0, 10.28], [-2.38, 7.08, 10.28], [-3.23, -1.86, 10.35], [-0.0, 7.47, 10.35], [-4.5, 7.8, 12.02], [-0.69, 5.6, 12.02], [-1.27, 9.0, 12.02], [-3.23, 5.6, 12.02], [-8.84, 4.12, 13.76], [-8.18, 0.0, 13.76], [-2.38, 7.08, 13.76], [-3.23, 9.33, 13.76], [-0.0, 7.47, 13.76], [-4.63, 7.75, 15.51], [-0.66, 5.72, 15.51], [-1.21, 8.98, 15.5], [-3.24, 5.6, 15.51], [-8.67, 4.18, 17.27], [-8.13, 0.22, 17.24], [-2.48, 7.17, 17.18], [-3.43, -1.9, 17.19], [-0.03, 7.65, 17.26], [-4.73, 7.52, 18.8], [-0.81, 5.94, 18.8], [-0.2, 8.82, 19.53], [-3.22, 5.6, 19.17], [-2.73, 8.01, 33.49], [-3.19, 5.6, 32.29], [-0.88, 6.4, 31.8], [-2.73, 8.0, 30.79], [-3.19, 5.6, 29.8], [-0.88, 6.4, 29.07], [-2.73, 8.0, 28.17], [-3.19, 5.6, 27.28], [-0.88, 6.4, 26.4], [-2.73, 8.0, 25.52], [-3.19, 5.6, 24.67], [-0.87, 6.43, 23.8], [-2.78, 7.95, 22.92], [-3.19, 5.59, 22.0], [-0.97, 6.47, 21.27], [-1.38, 3.86, 20.07], [-5.5, 4.81, 33.49], [-5.96, 2.4, 32.29], [-3.65, 3.2, 31.8], [-5.5, 4.8, 30.79], [-5.96, 2.4, 29.8], [-3.65, 3.2, 29.07], [-5.5, 4.8, 28.17], [-5.96, 2.4, 27.28], [-3.65, 3.2, 26.4], [-5.5, 4.8, 25.52], [-5.98, 2.42, 24.64], [-3.65, 3.17, 23.82], [-5.44, 4.79, 22.92], [-5.97, 2.47, 21.96], [-3.57, 3.24, 21.29], [-4.42, 1.23, 20.08], [-1.34, 4.01, 33.49], [-1.81, 1.6, 32.29], [-9.19, -3.2, 31.8], [-1.34, 4.0, 30.79], [-1.8, 1.6, 29.8], [-9.2, -3.19, 29.07], [-1.34, 4.0, 28.17], [-1.81, 1.6, 27.28], [-9.2, -3.2, 26.4], [-1.34, 4.0, 25.52], [-1.8, 1.6, 24.67], [-9.2, -3.18, 23.72], [-1.37, 4.06, 22.93], [-1.74, 1.66, 22.1], [-9.13, -3.25, 21.05], [-9.64, 5.6, 21.16], [-8.27, 1.61, 33.49], [-8.73, -0.8, 32.29], [-6.42, 0.0, 31.8], [-8.27, 1.61, 30.79], [-8.73, -0.79, 29.8], [-6.42, 0.01, 29.07], [-8.27, 1.6, 28.17], [-8.73, -0.8, 27.28], [-6.42, 0.0, 26.4], [-8.27, 1.6, 25.52], [-8.75, -0.81, 24.63], [-6.43, 0.01, 23.84], [-8.27, 1.58, 22.79], [-8.8, -0.86, 21.93], [-6.42, 0.0, 21.35], [-6.4, -2.39, 20.11], [-4.11, 0.81, 33.49], [-4.58, -1.6, 32.29], [-2.27, -0.8, 31.8], [-4.11, 0.81, 30.79], [-4.57, -1.59, 29.8], [-2.27, -0.79, 29.07], [-4.12, 0.8, 28.17], [-4.58, -1.6, 27.28], [-2.27, -0.8, 26.4], [-4.12, 0.8, 25.52], [-4.56, -1.59, 24.62], [-2.27, -0.8, 23.71], [-4.14, 0.8, 22.83], [-4.5, -1.62, 21.92], [-2.27, -0.69, 21.03], [-2.59, 8.08, 20.0], [-9.66, 5.61, 33.49], [-0.42, 8.8, 32.29], [-7.81, 4.0, 31.8], [-9.65, 5.6, 30.79], [-0.42, 8.8, 29.8], [-7.81, 4.0, 29.07], [-9.66, 5.6, 28.17], [-0.42, 8.8, 27.28], [-7.81, 4.0, 26.4], [-9.66, 5.6, 25.52], [-0.42, 8.81, 24.67], [-7.81, 4.0, 23.75], [-9.65, 5.62, 23.25], [-0.51, 8.84, 22.11], [-7.88, 3.95, 21.08], [-8.52, 1.06, 20.06], [-6.88, -2.39, 33.49], [-7.35, 6.4, 32.29], [-5.04, 7.2, 31.8], [-6.88, -2.39, 30.79], [-7.34, 6.4, 29.8], [-5.04, 7.2, 29.07], [-6.89, -2.4, 28.17], [-7.35, 6.4, 27.28], [-5.04, 7.2, 26.4], [-6.89, -2.4, 25.52], [-7.35, 6.41, 24.67], [-5.07, 7.2, 23.81], [-6.86, -2.36, 22.84], [-7.33, 6.34, 22.1], [-5.03, 7.1, 21.28], [-5.65, 4.9, 20.04]], "relaxed_positions_A": [[-2.34, 4.06, 6.83], [-1.78, -0.0, 6.83], [-5.58, 1.54, 6.83], [-6.47, 3.73, 7.13], [-3.23, 1.87, 7.1], [-7.73, 2.17, 8.56], [-3.95, 0.01, 8.56], [-4.48, 3.42, 8.56], [-6.47, -0.0, 8.45], [-2.38, 4.12, 10.28], [-1.71, -0.0, 10.28], [-5.61, 1.48, 10.28], [-6.46, 3.73, 10.35], [-3.23, 1.87, 10.35], [-7.74, 2.2, 12.02], [-3.92, 0.0, 12.02], [-4.5, 3.4, 12.02], [-6.47, 0.0, 12.02], [-2.38, 4.12, 13.76], [-1.71, 0.0, 13.76], [-5.61, 1.48, 13.76], [-6.47, 3.73, 13.76], [-3.23, 1.87, 13.76], [-7.63, 2.28, 15.5], [-3.9, -0.11, 15.49], [-4.39, 3.31, 15.52], [-6.46, 0.0, 15.5], [-2.23, 4.15, 17.2], [-1.75, -0.19, 17.3], [-5.41, 1.32, 17.26], [-6.31, 3.54, 17.19], [-3.06, 1.81, 17.29], [-6.75, 2.5, 19.33], [-4.13, -1.0, 19.3], [-4.13, 3.35, 18.86], [-6.46, -0.01, 18.99], [-5.58, -1.54, 6.83], [-5.01, 5.6, 6.83], [-8.81, -4.06, 6.83], [-0.0, 3.73, 7.13], [-6.47, -3.73, 7.1], [-1.27, 2.17, 8.56], [-7.18, 5.61, 8.56], [-7.72, -2.18, 8.56], [-0.0, 11.2, 8.45], [-5.61, -1.48, 10.28], [-4.94, 5.6, 10.28], [-8.85, -4.12, 10.28], [-9.7, -1.86, 10.35], [-6.47, -3.73, 10.35], [-1.27, 2.2, 12.02], [-7.15, 5.6, 12.02], [-7.74, -2.2, 12.02], [0.0, 0.0, 12.02], [-5.61, -1.48, 13.76], [-4.95, 5.6, 13.76], [-8.84, -4.12, 13.76], [0.0, 3.73, 13.76], [-6.47, -3.73, 13.76], [-1.33, 2.14, 15.5], [-7.18, 5.68, 15.5], [-7.84, -2.16, 15.49], [-9.7, -5.6, 15.54], [-5.84, -1.58, 17.25], [-4.99, 5.46, 17.2], [-8.99, -3.99, 17.3], [-9.61, -1.64, 17.15], [-6.61, 7.35, 17.29], [-1.85, 1.43, 19.51], [-7.54, 6.52, 19.52], [-8.49, -1.54, 19.3], [0.0, 11.18, 18.95], [-8.81, 4.06, 6.83], [-8.25, -0.0, 6.83], [-2.35, 7.14, 6.83], [-3.23, -1.87, 7.13], [-0.0, 7.47, 7.1], [-4.5, 7.77, 8.56], [-0.72, 5.61, 8.56], [-1.25, 9.02, 8.56], [-3.23, 5.6, 8.45], [-8.84, 4.12, 10.28], [-8.17, -0.0, 10.28], [-2.38, 7.08, 10.28], [-3.23, -1.86, 10.35], [-0.0, 7.47, 10.35], [-4.5, 7.8, 12.02], [-0.69, 5.6, 12.02], [-1.27, 9.0, 12.02], [-3.23, 5.6, 12.02], [-8.84, 4.12, 13.76], [-8.18, 0.0, 13.76], [-2.38, 7.08, 13.76], [-3.23, 9.33, 13.76], [0.0, 7.47, 13.76], [-4.64, 7.74, 15.51], [-0.67, 5.76, 15.52], [-1.2, 8.98, 15.5], [-3.23, 5.59, 15.52], [-8.66, 4.18, 17.29], [-8.13, 0.24, 17.25], [-2.48, 7.19, 17.2], [-3.47, -1.91, 17.15], [-0.02, 7.64, 17.28], [-4.74, 7.51, 18.86], [-0.82, 5.95, 18.85], [-0.24, 8.85, 19.54], [-3.23, 5.61, 19.11], [-2.73, 8.02, 33.59], [-3.19, 5.62, 32.39], [-0.88, 6.42, 31.9], [-2.73, 8.02, 30.89], [-3.19, 5.62, 29.9], [-0.89, 6.42, 29.17], [-2.73, 8.02, 28.27], [-3.19, 5.62, 27.39], [-0.89, 6.42, 26.5], [-2.73, 8.02, 25.62], [-3.19, 5.61, 24.76], [-0.88, 6.45, 23.87], [-2.79, 7.97, 22.98], [-3.2, 5.59, 22.08], [-0.98, 6.46, 21.32], [-1.41, 3.86, 20.08], [-5.5, 4.82, 33.59], [-5.97, 2.42, 32.39], [-3.66, 3.22, 31.9], [-5.5, 4.82, 30.89], [-5.96, 2.42, 29.9], [-3.66, 3.22, 29.17], [-5.5, 4.82, 28.27], [-5.97, 2.42, 27.39], [-3.66, 3.22, 26.5], [-5.5, 4.82, 25.62], [-5.97, 2.43, 24.71], [-3.61, 3.17, 23.88], [-5.44, 4.77, 22.99], [-6.01, 2.47, 21.92], [-3.59, 3.24, 21.32], [-4.42, 1.23, 20.11], [-1.35, 4.02, 33.59], [-1.81, 1.62, 32.39], [-9.2, -3.18, 31.9], [-1.34, 4.02, 30.89], [-1.81, 1.62, 29.9], [-9.2, -3.18, 29.17], [-1.35, 4.02, 28.27], [-1.81, 1.62, 27.39], [-9.2, -3.18, 26.5], [-1.35, 4.02, 25.62], [-1.78, 1.6, 24.74], [-9.17, -3.18, 23.77], [-1.34, 4.07, 22.98], [-1.76, 1.65, 22.13], [-9.14, -3.25, 21.05], [-9.67, 5.6, 21.21], [-8.27, 1.62, 33.59], [-8.74, -0.78, 32.39], [-6.43, 0.02, 31.9], [-8.27, 1.62, 30.89], [-8.73, -0.78, 29.9], [-6.43, 0.02, 29.17], [-8.27, 1.62, 28.27], [-8.74, -0.78, 27.39], [-6.43, 0.02, 26.5], [-8.27, 1.62, 25.62], [-8.75, -0.8, 24.72], [-6.43, 0.01, 23.92], [-8.27, 1.56, 22.89], [-8.78, -0.88, 21.91], [-6.42, 0.01, 21.39], [-6.4, -2.37, 20.14], [-4.12, 0.82, 33.59], [-4.58, -1.58, 32.39], [-2.27, -0.78, 31.9], [-4.12, 0.82, 30.89], [-4.58, -1.58, 29.9], [-2.27, -0.78, 29.17], [-4.12, 0.82, 28.27], [-4.58, -1.58, 27.39], [-2.27, -0.78, 26.5], [-4.12, 0.82, 25.62], [-4.55, -1.58, 24.71], [-2.28, -0.77, 23.76], [-4.18, 0.82, 22.91], [-4.5, -1.61, 21.9], [-2.28, -0.69, 21.02], [-2.59, 8.05, 20.04], [-9.66, 5.62, 33.59], [-0.42, 8.81, 32.39], [-7.81, 4.02, 31.9], [-9.66, 5.62, 30.89], [-0.42, 8.82, 29.9], [-7.81, 4.02, 29.17], [-9.66, 5.62, 28.27], [-0.42, 8.82, 27.39], [-7.81, 4.02, 26.5], [-9.66, 5.62, 25.62], [-0.42, 8.83, 24.74], [-7.81, 3.98, 23.77], [-9.65, 5.62, 23.32], [-0.51, 8.84, 22.13], [-7.9, 3.96, 21.06], [-8.52, 1.09, 20.11], [-6.89, -2.38, 33.59], [-7.35, 6.42, 32.39], [-5.04, 7.22, 31.9], [-6.89, -2.38, 30.89], [-7.35, 6.42, 29.9], [-5.04, 7.22, 29.17], [-6.89, -2.38, 28.27], [-7.35, 6.42, 27.39], [-5.04, 7.22, 26.5], [-6.89, -2.38, 25.62], [-7.35, 6.4, 24.74], [-5.08, 7.19, 23.87], [-6.84, -2.36, 22.91], [-7.34, 6.33, 22.12], [-5.04, 7.1, 21.33], [-5.64, 4.92, 20.07]], "largest_force_eV_per_A": 0.016}, "run_times": ["structure search with the learned potential PET-MAD and D3 (220 atoms): 458 s on 16 vCPUs (AMD EPYC).", "r²SCAN+rVV10 relaxation of a slab in our DFT code, 5 runs (108 to 220 atoms): 97 to 643 s each on 16 vCPUs (AMD EPYC, Intel Xeon).", "r²SCAN+rVV10 single point of a slab in our DFT code, 2 runs (220 atoms): 308 to 334 s each on 60 vCPUs (Intel Xeon).", "r²SCAN+rVV10 single point of a slab in our DFT code, 3 runs (108 to 112 atoms): 64 to 137 s each on 16 vCPUs (AMD EPYC)."]}